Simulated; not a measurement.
{"material": "amorphous Fe₆₄B₂₆Ni₁₀", "nominal_atomic_percent": {"B": 26.0, "Fe": 64.0, "Ni": 10.0}, "how_its_cells_were_made": "The learned potential PET-OMat-S 1.0 cooled 4 melts of about 100 atoms (starting temperature 2500 to 2700 K) at 69 to 73 K/ps, with its pressure corrected to DFT's, to 45% of their starting temperature, and then to 300 K in a few ps. VASP, in r²SCAN at one k-point, with collinear spin from a ferromagnetic start, then relaxed each glass's atoms and volume at 0 K. So fast a quench leaves more disorder than a real glass has, and the composition may really crystallise or unmix.", "cell": "Number 3 of 4. One cell's values scatter about the glass's.", "atoms_in_the_cell": {"B": 26, "Fe": 64, "Ni": 10}, "structure": {"method": "A learned potential's quench, relaxed in r²SCAN by VASP.", "cubic_cell_side_angstrom": 10.017, "positions_angstrom": {"B": [[2.36, 5.87, 0.89], [7.24, 8.27, 9.18], [7.04, 1.31, 1.7], [8.98, 5.74, 6.67], [3.25, 1.32, 6.17], [6.8, 0.11, 5.24], [0.23, 2.88, 9.15], [2.02, 9.6, 2.5], [2.33, 8.04, 3.19], [0.33, 9.63, 7.12], [4.4, 5.81, 7.35], [1.7, 2.31, 9.9], [2.15, 4.68, 2.16], [8.93, 8.01, 0.04], [5.79, 5.21, 0.27], [6.04, 2.95, 6.51], [5.06, 5.97, 4.06], [9.03, 6.29, 0.7], [5.68, 8.54, 0.43], [6.08, 8.58, 4.85], [5.91, 1.8, 9.13], [7.74, 4.08, 4.05], [4.3, 2.53, 1.69], [2.88, 4.86, 7.48], [1.44, 8.48, 6.43], [9.45, 7.06, 4.01]], "Fe": [[8.8, 7.89, 2.16], [5.9, 2.44, 2.97], [9.36, 4.53, 8.36], [2.56, 9.71, 4.83], [3.04, 6.43, 8.97], [7.76, 4.64, 0.22], [3.79, 8.89, 9.36], [2.58, 9.97, 7.57], [7.05, 6.87, 0.65], [1.62, 7.1, 4.86], [0.62, 0.88, 8.87], [8.48, 5.51, 2.59], [2.33, 0.42, 0.61], [7.01, 1.12, 7.08], [8.07, 1.64, 9.83], [3.38, 6.28, 2.83], [8.16, 3.02, 2.24], [9.99, 9.63, 0.98], [3.51, 5.67, 5.43], [8.89, 0.27, 5.72], [0.81, 6.28, 2.49], [0.89, 1.17, 3.19], [2.06, 7.94, 1.01], [4.14, 7.98, 4.38], [8.56, 6.83, 8.41], [9.6, 2.62, 4.76], [0.05, 4.33, 0.74], [4.53, 6.81, 0.8], [8.09, 3.9, 6.22], [3.28, 7.7, 6.9], [3.77, 2.11, 9.71], [7.13, 8.43, 6.86], [5.26, 0.66, 0.92], [5.5, 7.23, 8.54], [5.99, 9.82, 8.77], [1.1, 8.43, 8.68], [8.01, 8.6, 4.3], [1.86, 4.66, 4.26], [1.12, 6.27, 7.27], [6.79, 5.49, 7.45], [8.72, 9.55, 8.44], [3.88, 3.51, 6.23], [6.02, 3.1, 0.65], [4.02, 8.87, 2.04], [5.5, 6.88, 5.96], [4.73, 4.11, 8.57], [0.4, 8.89, 3.65], [2.39, 2.44, 4.62], [6.12, 5.04, 2.44], [9.24, 2.14, 7.43], [2.0, 4.3, 9.33], [3.65, 1.05, 3.01], [9.49, 7.73, 6.12], [0.98, 3.99, 6.46], [5.84, 4.28, 4.99], [8.49, 0.63, 3.08], [4.86, 9.5, 6.41], [4.02, 3.89, 3.43], [7.49, 6.18, 4.92], [6.1, 7.52, 2.85], [2.3, 2.51, 7.8], [7.47, 9.45, 0.95], [3.96, 4.47, 0.91], [9.67, 5.22, 4.78]], "Ni": [[0.07, 1.97, 1.08], [0.39, 3.66, 2.88], [0.68, 6.39, 9.75], [7.3, 2.11, 4.81], [4.94, 1.61, 5.09], [4.69, 1.68, 7.55], [1.06, 1.22, 6.1], [2.32, 2.77, 1.73], [5.99, 9.98, 3.33], [7.05, 3.24, 8.32]]}}, "density": {"method": "The volume that VASP's r²SCAN gave after the learned potential's quench.", "known_error": "Against 31 measured amorphous metals it was 3% high on average, and its root-mean-square error in a change was 9%.", "g_per_cm3": 7.34}}